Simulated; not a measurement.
{"formula": "KHgF6", "space_group": "P-1", "property": "band gap", "method": {"name": "HSE06, without phonons or spin–orbit coupling, but for the values that name the coupling", "program": "dft", "known_error": "We have no test on such magnets, and in our tests on 44 magnetic insulators of 3d metals HSE06 missed the measured gap by 0.7 eV on average."}, "notes": ["Whether the gap is direct is judged in the zone of the magnetic cell, which is twice as large as the crystal's primitive cell and folds its bands.", "That is with the moments along c, and is only an estimate, since a magnet's band edges may be other states in the two methods.", "The remaining notes are on the crystal's structure and ground state.", "r²SCAN can choose the wrong magnetic order, or give one to a crystal that really has none."], "caution": "The crystal's structure or ground state is in some doubt; see the notes after the results.", "values": {"band_gap_eV": 2.14, "gap_type": "indirect", "least_direct_gap_eV": 2.17, "band_gap_with_spin_orbit_eV": 2.13, "sizes_of_the_largest_moments_within_atomic_spheres_μB": {"F": 0.32, "Hg": 0.21}}, "structure": {"cell": {"a": 4.766, "b": 5.437, "c": 5.766, "alpha": 76.37, "beta": 66.01, "gamma": 78.76}, "sites": [["K", "1a", 0, 0, 0], ["Hg", "1h", 0.5, 0.5, 0.5], ["F", "2i", 0.0666, 0.5125, 0.7216], ["F", "2i", 0.4354, 0.8001, 0.2064], ["F", "2i", 0.4651, 0.2394, 0.3403]], "relaxed_in": "r²SCAN", "starting_structure": "a calculated one from the Alexandria database"}, "ground_state": {"method": "r²SCAN", "program": "dft", "energy_above_hull_meV_per_atom": 49, "band_gap_eV": 0.95, "band_gap_with_spin_orbit_eV": 0.94, "magnetic_order": "antiferromagnetic"}, "notes_on_the_results": {"notes": ["The gap with spin–orbit coupling is HSE06's, less the 0.01 eV that the coupling takes from the gap in r²SCAN on this structure.", "The remaining notes are on the crystal's structure and ground state.", "The crystal's relaxation moved far from the starting structure.", "Started from a learned potential's guess instead, DFT relaxes the crystal into another form, with space group P-1 and 17.49 Å³ per atom, which is 7 meV per atom lower, and which the energy above the hull doesn't count."]}, "run_times": {"this_property": ["HSE06 single point with band energies (16 atoms, 32 k-points, bands at 6 k-points, spin-polarised): 49 s on 16 vCPUs (Intel Xeon)."]}}